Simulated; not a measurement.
{"formula": "Gd5Ge3O", "space_group": "P6_3/mcm", "property": "magnetic moments under pressure", "method": {"name": "r²SCAN, from cells of slightly less and more volume with the shape and atoms relaxed, at 0 K", "program": "dft", "known_error": "In our tests of r²SCAN on three strongly magnetic metals, the net moment's fall with pressure was within 12% of the measured one in two of them, but three times too small in YFe₂, and in 29 crystals whose d ln m/d ln V was 1 or more, another meta-GGA found no magnetic order in half, and typically differed by a factor of two in the rest."}, "notes": ["The remaining notes are on the crystal's structure and ground state.", "r²SCAN can choose the wrong magnetic order in a metal."], "caution": "The crystal's structure or ground state is in some doubt; see the notes after the results.", "values": {"log_moment_slope_with_log_volume": 0.01, "hydrostatic_bulk_modulus_GPa": 84.8}, "structure": {"cell": {"a": 8.544, "c": 6.339}, "sites": [["Gd", "4d", "1/3", "2/3", 0], ["Gd", "6g", 0.2314, 0, 0.25], ["Ge", "6g", 0.6026, 0, 0.25], ["O", "2b", 0, 0, 0]], "relaxed_in": "r²SCAN", "starting_structure": "a guess, made by putting other elements into another crystal's structure, and relaxing or resizing it with learned potentials"}, "ground_state": {"method": "r²SCAN", "program": "dft", "energy_above_hull_meV_per_atom": 0, "magnetic_order": "ferromagnetic", "kind_of_order_is_decided_in_this_method": false}, "notes_on_the_results": {"notes": ["With 2% less and more volume (steps of 0.02 in ln V), and the shape and atoms relaxed, in the same magnetic order, the pressure changes by +1.76 and −1.63 GPa, which is a bulk modulus of 84.8 GPa. Each 1% of volume changes a by 0.28% and c by 0.44%.", "The integral of the spin density's size, which is 4.16 μB per atom, changes by −0.03% when squeezed and by +0.03% when stretched, so d ln m/d ln V is 0.01. The net moment changes by +0.004 and −0.004 μB per formula unit.", "The remaining notes are on the crystal's structure and ground state.", "The magnetic order is undecided, since the lowest states are too close to rank with confidence."]}, "run_times": {"this_property": ["r²SCAN relaxation in a fixed cell, 5 runs (18 atoms, 288 k-points, spin-polarised): from 42 s (2 steps) to 72 s (3 steps) on 16 vCPUs (AMD EPYC), summing to 4.6 min."]}}